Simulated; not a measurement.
{"formula": "Co5O8", "space_group": "C2", "property": "magnetic ground state among collinear orders", "method": {"name": "r²SCAN+U (U = 2.3 eV on Co)", "program": "dft", "known_error": "On oxides and halides with a U in our tests, it told rightly whether a magnet has a net moment or is an antiferromagnet in 158 of 184, missed measured ordered moments by 0.3 μB on average, and gave an order to 10 of 11 that really have none. Its competing phases and elements may have used any of our builds. Put on one zero, their energies agreed within 0.13 meV per atom in nine of ten, but about one magnetic run in fifty ended in another state."}, "notes": ["The moments are spins alone, and a site's is that within a sphere whose radius is about 0.4 of its atom's shortest bond.", "A label such as Co1 counts that element's sites, in the structure's order.", "In our tests on oxides, the gap in r²SCAN with a U missed measured ones by 0.5 eV on average, and was about as often too wide as too narrow.", "With a U, an order of the d orbitals can distort a crystal far more than it really does."], "caution": "Some of these results are doubtful; see the notes after them.", "structure": {"cell": {"a": 7.953, "b": 7.945, "c": 5.691, "beta": 134.31}, "sites": [["Co", "2a", 0, 0, 0], ["Co", "4c", 0.0007, 0.3803, 0.2468], ["Co", "4c", 0.2453, 0.625, 0.2454], ["O", "4c", 0.0001, 0.6181, 0.2165], ["O", "4c", 0.0007, 0.1388, 0.2792], ["O", "4c", 0.2214, 0.3629, 0.7165], ["O", "4c", 0.2207, 0.3958, 0.2125]], "relaxed_in": "r²SCAN+U (U = 2.3 eV on Co)", "starting_structure": "a calculated one from the Materials Project"}, "values": {"magnetic_order": "antiferromagnetic", "kind_of_order_is_decided_in_this_method": true, "net_moment_μB_per_formula_unit": 0.0, "site_moments_μB": {"Co1": [2.45, -2.45], "Co3": [1.04, -1.04], "O1": [0.1, -0.1]}, "list_of_orders_from_another_structure_or_filling": [{"order": "the ground state's order (spins opposed in none of the Co3–Co3 pairs at 2.79 Å, all at 2.88 Å, all of the Co1–Co3 pairs at 3.31 Å, half at 3.35 Å, all at 5.18 Å, half at 5.20 Å and none at 5.23 Å)", "energy_meV_per_magnetic_atom": -15.6}, {"order": "spins opposed in none of the Co3–Co3 pairs at 2.79 Å, none at 2.88 Å, all of the Co1–Co3 pairs at 3.31 Å, none at 3.35 Å, all at 5.18 Å, none at 5.20 Å and all at 5.23 Å", "energy_meV_per_magnetic_atom": -13.9}, {"order": "spins opposed in none of the Co3–Co3 pairs at 2.79 Å, all at 2.88 Å, all of the Co1–Co3 pairs at 3.31 Å, half at 3.35 Å, none at 5.18 Å, half at 5.20 Å and none at 5.23 Å", "energy_meV_per_magnetic_atom": -12.4}, {"order": "spins opposed in all of the Co3–Co3 pairs at 2.79 Å, all at 2.88 Å, half of the Co1–Co3 pairs at 3.31 Å, half at 3.35 Å, half at 5.18 Å, half at 5.20 Å and half at 5.23 Å", "energy_meV_per_magnetic_atom": -10.0}, {"order": "parallel spins", "energy_meV_per_magnetic_atom": 0}]}, "ground_state": {"method": "r²SCAN+U", "program": "dft", "energy_above_hull_meV_per_atom": 98}, "notes_on_the_results": {"notes": ["By their coarse meshes of k-points, the list's energies can be several meV off.", "The runs in the list of orders had another structure, spin state or filling of the orbitals than the ground state, so their energies don't measure the coupling of its spins.", "The crystal's relaxation began in space group F-43m with 13 atoms in the primitive cell, and didn't keep that symmetry.", "Spins are parallel out to 2.79 Å, and opposed in all of the Co3–Co3 pairs at 2.90 Å and in all of the Co1–Co3 pairs at 3.29 Å. The spins form alternating (001) layers, 1.0 to 2.1 Å apart. In the usual cubic axes of the undistorted crystal, they are (100) layers.", "This is the lowest state found from 18 collinear starts. The list's distances and energies, per magnetic atom, are from rougher runs with fewer k-points, on the structure to which parallel spins first relaxed. With the two compared states relaxed and with the full k-points, this state lies 9.0 meV per magnetic atom below parallel spins. The list leaves out further states, from −11.8 up. The atoms that count as magnetic here are 3/5 of the Co.", "Parallel spins gain 20 meV per magnetic atom by a distortion that changes the crystal's symmetry, to which an opposed order led, and the comparison allows for that.", "The electrons with a U may settle in several states, and this is the lowest that a search found in this cell. The orbitals with a U have less symmetry than the starting structure, and the atoms were free to follow. A run that starts from free atoms' orbitals, with high parallel spins, ends instead in a metal. That lies 40 meV per atom above the lowest state that a search of the orbitals finds, with both on a starting guess that a learned potential had relaxed and DFT hadn't."]}}